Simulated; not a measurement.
{"layers_of": "dmap", "formula": "C5H12NO", "series": "Only the coverage changes.", "abbreviations": {"dmap": "1-dimethylamino-2-propoxide, C5H12NO"}, "face": "δ-Ni₂Si(100)", "about": "Part of a network of reactions for the thermal atomic layer deposition of Ni2Si on itself. The slab was cut from the crystal at rev-vdW-DF2's lattice (a = 5.016, b = 3.715, c = 7.040 Å), and is 6.9 Å thick, with its lowest 44% of atoms held and Ni outermost. In rev-vdW-DF2 it had the lowest surface energy, by only 1 to 3%, of 57 endings of 9 low-index faces that aren't polar, each in its smallest cell, at chemical potentials midway between those of the film's equilibria with its two neighbouring solids. In rev-vdW-DF2's tests of this slab with Cl, CO and an adatom, a finer k-mesh than the energies' moved an energy of adsorption by up to 0.007 eV (0.5%), a wider cell (where the site was the same) by 0.009 eV (0.7%), and more held layers by 0.07 eV (5.0%), where the percentages are of those energies' mean size. The film is taken to be this form of the crystal, though it may grow in another, or be amorphous.", "method": "Plane-wave PAW DFT in our DFT code. rev-vdW-DF2 made the structures and vibrations, from starts that learned potentials proposed, and r²SCAN+rVV10, optB88-vdW and RPBE are single points on those structures. optB88-vdW is close kin to rev-vdW-DF2, so their agreement shows little. RPBE has no dispersion, so it binds large fragments too weakly, to the slab and to each other. A star marks what is adsorbed. Energies are electronic, with no zero-point energy unless they say so. PET-MAD ran with D3 dispersion. The slab is Ni72Si36, with its lowest 48 atoms held, in a cell of 1.57 nm² by 27.5 Å, with a dipole correction. Its k-mesh is 2×2 shifted for structures and 2×2 shifted for energies, which are extrapolated from a Gaussian smearing of 0.2 eV. Each energy had a search for lower electronic states. rev-vdW-DF2's also tested for a magnet, and the other methods have spin only where it found one. Each layer is the lowest that was found with every copy whole and touching the slab, and with no atom of the slab over about 1.8 Å from its site. It has to repeat with the cell, so an order that doesn't fit is missed. Copies may not come within bonding distance, of about 1.25 single bonds, except by metal, Si or B atoms, or as bare P. Nothing here tests a layer against breaking up, or against a compound of the film. The cell holds only a few copies, and some counts can't pack evenly in it. So where the binding jumps, and by how much, depends on the cell as well as on the ligand. ", "known_errors": ["Against 9 binding energies of H, O and small molecules on Ru, Rh and Ir, derived from measurements, the mean absolute error was 0.33 eV (29% of the mean size) in rev-vdW-DF2, 0.49 (43%) in r²SCAN+rVV10, 0.33 (29%) in optB88-vdW and 0.29 (25%) in RPBE. In rev-vdW-DF2, all of them were too strong. RPBE's error is mostly that of NH₃ and two alkanes, which it binds too weakly or not at all. In rev-vdW-DF2, 7 differences between them of over 0.2 eV (0.61 on average) were 25% off, and 100% had the right sign. So rev-vdW-DF2 missed our pass mark (0.2 eV and 25%, with differences under 50% off and 85% right in sign). Trends between faces are barely tested. No measured case had a halogen, a precursor or a large ligand, or was on Mo or a compound.", "Against the 7 densest layers seen in vacuum on Ru and Rh, the mean absolute error was 0.10 of a layer (17% of the mean size) in rev-vdW-DF2, 0.14 (23%) in r²SCAN+rVV10, 0.10 (17%) in optB88-vdW and 0.08 (14%) in RPBE. Ours end where one more molecule binds by under 30 kT, partly at assumed temperatures, and Cl's and Br's were 56% and 31% too dense in rev-vdW-DF2, though slow sticking may limit the measured ones. Against 2 measured falls of binding with coverage on Ru, the mean absolute error was 0.18 eV (41% of the mean size) in rev-vdW-DF2, 0.15 (34%) in r²SCAN+rVV10, 0.18 (40%) in optB88-vdW and 0.07 (16%) in RPBE. So rev-vdW-DF2 met our pass mark (20% in the layers, and 0.2 eV and 50% in the falls). No measured case was of a large ligand, or on Mo or a compound.", "For 42 random fragments and faces, a search twice as long from another seed differed by 0.010 eV a copy on average over 216 counts (4% of their mean change with coverage), and 0.24 at worst, where no atom of the slab had moved by over 0.8 Å. Where one had, it was 0.037 eV a copy on average over 69 counts (11% of their mean change with coverage), and 0.23 at worst.", "In 54 random cases with no spin in the narrower cells, VASP's r²SCAN+rVV10 gave the changes in a copy's mean energy with coverage within 0.011 eV of this program's on average (2.4% of their mean size), and 0.05 eV at worst."], "search": "At each count the learned potential PET-MAD began 48 to 96 relaxations, of ordered and random arrangements and of changes to the lowest. Another learned potential also ranked the lowest, with short anneals. DFT relaxed up to 5 of each count, and a lower one may exist.", "reaction": "5 CH4(g) + H2O(g) + NH3(g) → dmap* + 6.5 H2(g)", "how_to_read": "A further copy's energy is the mean for those added since the row before. Structures have z from the clean slab's highest atom, and leave out H. Distances between copies leave out H.", "clean_face_in_rev-vdW-DF2": {"sides_Å": [[13.18, 0.0], [-5.66, 11.9]], "repeats_of_its_smallest_cell": 6, "work_function_eV": 4.96, "highest_atoms_Å": "Ni 6.89 2.22 -2.36; Ni 10.03 0.23 -2.37; Ni 3.75 4.20 -2.37; Ni 7.51 10.16 -2.36; Ni -2.53 8.17 -2.36; Ni 0.61 6.19 -2.36; Ni 0.63 9.69 -1.86; Ni 3.77 7.70 -1.86; Ni -2.51 11.67 -1.86; Ni 6.91 5.72 -1.86; Ni 10.05 3.74 -1.86; Ni 0.01 1.75 -1.86; Ni 1.92 11.74 -1.32; Ni 5.06 9.75 -1.32; Ni 4.44 1.82 -1.32; Ni 8.20 7.77 -1.32; Ni -1.84 5.79 -1.32; Ni 1.30 3.80 -1.32; Si 8.77 1.71 -0.60; Si 6.25 11.63 -0.61; Si 5.63 3.70 -0.60; Si -3.79 9.65 -0.61; Si -0.65 7.67 -0.60; Si 2.49 5.68 -0.61; Si -0.30 11.70 -0.65; Si 2.84 9.71 -0.65; Si 2.22 1.78 -0.65; Si 5.98 7.73 -0.65; Si 9.12 5.75 -0.65; Si -0.92 3.76 -0.65; Ni -1.53 9.75 -0.70; Ni 1.61 7.76 -0.70; Ni -4.68 11.73 -0.70; Ni 4.75 5.78 -0.70; Ni 7.89 3.80 -0.70; Ni 11.03 1.81 -0.70; Ni 6.54 1.66 0.00; Ni 4.02 11.58 0.00; Ni 3.40 3.64 0.00; Ni 7.16 9.59 0.00; Ni -2.88 7.61 0.00; Ni 0.26 5.63 0.00"}, "layers": [{"copies": 1, "per_nm²": 0.6, "each_further_copy_eV": {"rev-vdW-DF2": 2.5, "r²SCAN+rVV10": 2.77, "optB88-vdW": 2.34, "RPBE": 5.1, "range": "2.76 eV, 87% of their mean size (0.43 eV without RPBE)", "signs": "agree"}, "in_rev-vdW-DF2": {"copies_by_their_bonds": {"N to 1 Ni; O to 1 Ni and 1 Si": 1}, "bonds_to_the_slab_Å": {"N–Ni": "2.07", "O–Ni": "2.09", "O–Si": "1.72"}, "mean_bader_charge_e": -0.67, "largest_move_of_a_slab_atom_Å": 0.14, "structure_Å": "C 2.39 7.95 2.92; C 3.05 8.98 2.02; O 2.29 9.07 0.80; C 3.05 10.37 2.67; N 4.04 11.36 2.15; C 5.40 10.96 2.62; C 3.72 12.67 2.76"}}, {"copies": 2, "per_nm²": 1.3, "each_further_copy_eV": {"rev-vdW-DF2": 2.61, "r²SCAN+rVV10": 2.9, "optB88-vdW": 2.44, "RPBE": 5.36, "range": "2.92 eV, 88% of their mean size (0.46 eV without RPBE)", "signs": "agree"}, "mean_of_all_copies_eV": {"rev-vdW-DF2": 2.56, "r²SCAN+rVV10": 2.83, "optB88-vdW": 2.39, "RPBE": 5.23}, "in_rev-vdW-DF2": {"copies_by_their_bonds": {"N to 1 Ni; O to 1 Ni and 1 Si": 2}, "bonds_to_the_slab_Å": {"N–Ni": "2.06", "O–Ni": "2.04 to 2.10", "O–Si": "1.72 to 1.79"}, "to_the_nearest_other_copy_Å": "3.86", "mean_bader_charge_e": -0.69, "work_function_eV": 3.43, "largest_move_of_a_slab_atom_Å": 0.14, "structure_Å": "C 8.42 4.16 2.97; C 9.19 5.11 2.07; O 8.52 5.13 0.79; C 9.18 6.53 2.64; N 10.22 7.47 2.13; C 11.54 7.06 2.66; C 9.90 8.81 2.70; C 4.86 7.54 2.95; C 5.00 8.64 1.90; O 6.14 8.30 1.06; C 5.21 10.04 2.50; N 4.22 11.09 2.12; C 2.88 10.73 2.65; C 4.65 12.35 2.77"}}, {"copies": 3, "per_nm²": 1.9, "each_further_copy_eV": {"rev-vdW-DF2": 2.89, "r²SCAN+rVV10": 3.18, "optB88-vdW": 2.68, "RPBE": 5.79, "range": "3.11 eV, 86% of their mean size (0.50 eV without RPBE)", "signs": "agree"}, "mean_of_all_copies_eV": {"rev-vdW-DF2": 2.67, "r²SCAN+rVV10": 2.95, "optB88-vdW": 2.49, "RPBE": 5.42}, "in_rev-vdW-DF2": {"copies_by_their_bonds": {"N to 1 Ni; O to 1 Ni and 1 Si": 3}, "bonds_to_the_slab_Å": {"N–Ni": "2.06 to 2.07", "O–Ni": "2.01 to 2.16", "O–Si": "1.72 to 1.81"}, "to_the_nearest_other_copy_Å": "3.54 to 3.84", "mean_bader_charge_e": -0.72, "work_function_eV": 3.01, "largest_move_of_a_slab_atom_Å": 0.15, "structure_Å": "C 1.69 0.14 3.02; C 2.59 0.72 1.93; O 1.73 1.11 0.86; C 3.50 1.86 2.44; N 3.11 3.26 2.10; C 1.74 3.56 2.58; C 4.04 4.16 2.81; C 1.72 8.42 2.99; C 2.25 9.52 2.08; O 2.54 8.92 0.81; C 3.54 10.11 2.65; N 3.96 11.45 2.14; C 3.04 12.49 2.67; C 5.31 11.72 2.68; C 6.35 6.83 3.10; C 7.26 7.28 1.97; O 6.45 8.13 1.10; C 8.48 8.06 2.49; N 9.82 7.55 2.10; C 10.03 6.18 2.64; C 10.82 8.44 2.74"}}, {"copies": 4, "per_nm²": 2.5, "each_further_copy_eV": {"rev-vdW-DF2": 4.23, "r²SCAN+rVV10": 4.55, "optB88-vdW": 3.98, "RPBE": 7.08, "range": "3.10 eV, 62% of their mean size (0.57 eV without RPBE)", "signs": "agree"}, "mean_of_all_copies_eV": {"rev-vdW-DF2": 3.06, "r²SCAN+rVV10": 3.35, "optB88-vdW": 2.86, "RPBE": 5.83}, "in_rev-vdW-DF2": {"copies_by_their_bonds": {"N to 1 Ni; O to 1 Si": 2, "O to 1 Ni and 1 Si": 1, "N to 1 Ni; O to 1 Ni and 1 Si": 1}, "bonds_to_the_slab_Å": {"N–Ni": "2.05 to 2.14", "O–Ni": "2.06 to 2.09", "O–Si": "1.73 to 1.80"}, "to_the_nearest_other_copy_Å": "3.45 to 3.63", "mean_bader_charge_e": -0.75, "work_function_eV": 2.85, "largest_move_of_a_slab_atom_Å": 0.28, "structure_Å": "C 0.53 4.83 3.00; C -0.24 3.74 2.29; O -0.89 4.35 1.14; C -1.31 3.04 3.15; N -0.94 2.91 4.57; C -1.44 4.02 5.38; C -1.36 1.66 5.17; C 2.54 7.85 2.87; C 3.06 8.97 1.99; O 2.25 9.04 0.80; C 2.95 10.33 2.67; N 3.86 11.38 2.15; C 5.23 11.10 2.66; C 3.38 12.67 2.70; C 8.00 4.79 3.12; C 8.60 5.75 2.11; O 8.88 5.02 0.91; C 9.91 6.34 2.65; N 10.30 7.66 2.09; C 9.39 8.71 2.59; C 11.66 7.99 2.58; C 1.57 0.21 3.08; C 2.48 0.92 2.09; O 1.69 1.21 0.93; C 2.97 2.21 2.77; N 4.02 3.00 2.08; C 4.20 4.28 2.82; C 5.29 2.25 2.20"}}, {"copies": 5, "per_nm²": 3.2, "each_further_copy_eV": {"rev-vdW-DF2": 4.37, "r²SCAN+rVV10": 4.8, "optB88-vdW": 4.06, "RPBE": 7.61, "range": "3.55 eV, 68% of their mean size (0.74 eV without RPBE)", "signs": "agree"}, "mean_of_all_copies_eV": {"rev-vdW-DF2": 3.32, "r²SCAN+rVV10": 3.64, "optB88-vdW": 3.1, "RPBE": 6.19}, "in_rev-vdW-DF2": {"copies_by_their_bonds": {"N to 1 Ni; O to 1 Ni and 1 Si": 2, "O to 1 Si": 1, "O to 1 Ni and 1 Si": 1, "N to 1 Ni; O to 1 Si": 1}, "bonds_to_the_slab_Å": {"N–Ni": "2.05 to 2.19", "O–Ni": "2.06 to 2.17", "O–Si": "1.73 to 1.81"}, "to_the_nearest_other_copy_Å": "3.23 to 3.40", "mean_bader_charge_e": -0.76, "work_function_eV": 2.87, "largest_move_of_a_slab_atom_Å": 0.3, "structure_Å": "C 5.98 9.49 2.29; C 5.50 8.04 2.37; O 5.98 7.25 1.29; C 5.92 7.37 3.70; N 5.39 8.10 4.86; C 6.43 8.67 5.70; C 4.46 7.30 5.65; C 0.05 4.74 3.38; C -0.06 3.71 2.27; O -0.79 4.31 1.17; C -0.77 2.45 2.75; N -0.09 1.84 3.90; C -0.71 2.15 5.18; C 0.08 0.40 3.78; C 3.51 0.04 2.84; C 3.38 1.32 2.03; O 2.22 1.27 1.19; C 3.31 2.59 2.87; N 3.85 3.77 2.13; C 5.30 3.84 2.40; C 3.26 5.02 2.64; C 8.50 4.28 3.11; C 8.74 5.45 2.16; O 8.92 4.91 0.84; C 10.02 6.15 2.60; N 10.27 7.53 2.10; C 9.25 8.44 2.65; C 11.59 7.94 2.62; C 1.59 8.34 3.00; C 1.87 9.49 2.05; O 2.55 8.94 0.91; C 2.76 10.50 2.77; N 3.01 11.78 2.07; C 1.77 12.57 2.15; C 4.04 12.54 2.81"}}, {"copies": 6, "per_nm²": 3.8, "each_further_copy_eV": {"rev-vdW-DF2": 7.58, "r²SCAN+rVV10": 8.13, "optB88-vdW": 7.36, "RPBE": 10.49, "range": "3.13 eV, 37% of their mean size (0.77 eV without RPBE)", "signs": "agree"}, "mean_of_all_copies_eV": {"r²SCAN+rVV10": 4.39, "optB88-vdW": 3.81, "RPBE": 6.91}, "in_rev-vdW-DF2": {"copies_by_their_bonds": {"H to 1 Ni; N to 1 Si; O to 1 Ni and 1 Si": 3, "O to 1 Ni": 3}, "bonds_to_the_slab_Å": {"H–Ni": "1.76 to 1.77", "N–Si": "2.15", "O–Ni": "1.91 to 2.06", "O–Si": "1.72"}, "to_the_nearest_other_copy_Å": "2.99", "mean_bader_charge_e": -0.69, "work_function_eV": 3.25, "largest_move_of_a_slab_atom_Å": 0.3, "structure_Å": "C 5.66 5.28 2.58; C 6.25 6.56 2.05; O 5.63 6.89 0.79; C 7.77 6.74 2.15; N 8.84 5.86 1.59; C 10.11 6.50 2.00; C 8.82 4.50 2.15; C -0.62 9.24 2.58; C -0.03 10.53 2.05; O -0.65 10.86 0.79; C 1.48 10.71 2.15; N 2.55 9.83 1.59; C 3.83 10.47 2.00; C 2.54 8.47 2.15; C -1.24 1.30 2.58; C -0.65 2.60 2.05; O -1.27 2.92 0.79; C 0.86 2.77 2.15; N 1.94 1.89 1.59; C 3.21 2.53 2.00; C 1.92 0.53 2.15; C 8.94 9.66 3.37; C 7.43 9.95 3.29; O 6.84 9.58 2.08; C 6.79 9.24 4.50; N 5.38 9.52 4.76; C 5.19 10.80 5.41; C 4.76 8.45 5.53; C 8.32 1.72 3.37; C 6.81 2.02 3.29; O 6.21 1.64 2.08; C 6.17 1.31 4.50; N 4.76 1.59 4.75; C 4.57 2.87 5.41; C 4.13 0.53 5.53; C 2.04 5.69 3.37; C 0.53 5.99 3.28; O -0.07 5.61 2.07; C -0.12 5.28 4.50; N -1.53 5.56 4.75; C -1.71 6.85 5.40; C -2.15 4.50 5.53"}}], "denser_layers": "The search stopped once further copies bound over 3.5 eV more weakly than a lone one on PET-MAD. Beyond 5 in the cell further copies bind over 3.5 eV more weakly than a lone one in rev-vdW-DF2, so those rows are forced packings. A real layer may saturate well before that.", "whether_the_methods_agree_on_further_copies": {"margin_eV": 0.05, "on_each_member's_sign": {"agree": 6, "disagree": 0}, "on_each_pair's_order": {"agree": 15, "disagree": 0}}, "run_times": ["a search for a fragment's layers with the learned potential PET-MAD (222 atoms): 5,709 s on 16 vCPUs (AMD EPYC).", "anneals by molecular dynamics, and relaxations with a learned potential, and not DFT, 6 runs (127 to 222 atoms): 61 to 142 s each on one shared H100.", "relaxations with a learned potential, and not DFT, 6 runs (127 to 222 atoms): 2 s each on one shared H100.", "rev-vdW-DF2 relaxation of a slab in our DFT code, 26 runs (108 to 222 atoms): 70 to 894 s each on 16 vCPUs (AMD EPYC, Intel Xeon).", "rev-vdW-DF2 single point on a slab in our DFT code, with a search for lower electronic states, 8 runs (108 to 222 atoms): 66 to 1,047 s each on 16 vCPUs (AMD EPYC).", "r²SCAN+rVV10 single point on a slab in our DFT code, with a search for lower electronic states, 7 runs (108 to 222 atoms): 341 to 529 s each on 16 vCPUs (AMD EPYC).", "optB88-vdW single point on a slab in our DFT code, with a search for lower electronic states, 7 runs (108 to 222 atoms): 70 to 116 s each on 16 vCPUs (AMD EPYC, Intel Xeon).", "RPBE single point on a slab in our DFT code, with a search for lower electronic states, 7 runs (108 to 222 atoms): 69 to 94 s each on 16 vCPUs (AMD EPYC)."]}